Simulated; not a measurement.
{"formula": "RbK2Ag3Bi2", "space_group": "R-3m", "property": "band gap", "method": {"name": "HSE06, without phonons or spin–orbit coupling, but for the values that name the coupling", "program": "dft", "known_error": "In our tests on 56 compounds of Tl, Pb or Bi, HSE06 without spin–orbit coupling missed the measured gap by 0.5 eV on average, and was usually too wide."}, "notes": ["HSE06's band edges were sought on its k-mesh, at points where the ground state's bands lie at or near their edges, and where its own levels pointed to a narrower gap. So a place that symmetry doesn't fix is usually taken from those bands, and is only rough.", "The change that spin–orbit coupling makes to the gap is from HSE06 made self-consistent with it.", "In our tests on 16 gaps under 4 eV, HSE06 with the coupling was 0.2 eV narrower than measured on average, and it can be 1 eV narrower in an ionic crystal.", "Coordinates of k are in the reciprocal axes of the conventional cell."], "structure": {"cell": {"a": 6.173, "c": 23.08}, "sites": [["Rb", "3a", 0, 0, 0], ["K", "6c", 0, 0, 0.4163], ["Ag", "9d", 0.5, 0, 0.5], ["Bi", "6c", 0, 0, 0.2601]], "relaxed_in": "r²SCAN+rVV10", "starting_structure": "a calculated one from the Open Quantum Materials Database"}, "values": {"band_gap_eV": 1.47, "gap_type": "indirect, but nearly direct", "valence_top_at": "near k = (0.17, 0.33, 1.33)", "conduction_bottom_at": "zone-boundary point k = (0, 0, 1.5)", "least_direct_gap_eV": 1.49, "least_direct_gap_at": "zone-boundary point k = (0, 0, 1.5)", "band_gap_with_spin_orbit_eV": 1.1, "gap_type_with_spin_orbit": "direct, or nearly so", "least_direct_gap_with_spin_orbit_eV": 1.1}, "ground_state": {"method": "r²SCAN+rVV10", "program": "dft", "energy_above_hull_meV_per_atom": 0, "band_gap_eV": 1.22, "band_gap_with_spin_orbit_eV": 0.89, "magnetic_order": "none"}, "run_times": {"this_property": ["HSE06 single point with band energies, 2 runs (8 atoms): 11 s (16 k-points, bands at 2 k-points) and 31 s (108 k-points, bands at 3 k-points) on 16 vCPUs (AMD EPYC).", "HSE06+SOC single point with band energies (8 atoms, 16 k-points, bands at 2 k-points): 83 s on 16 vCPUs (AMD EPYC).", "Together these used 33 vCPU-minutes."]}}